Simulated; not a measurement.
{"formula": "MgFeB4", "space_group": "Cmmm", "property": "altermagnetism and spin splitting", "method": {"name": "r²SCAN", "program": "dft", "known_error": "Its classing of a given order agreed with a second analysis for all 137 antiferromagnets in our tests, so it is as sure as the calculated order and structure."}, "notes": ["The remaining notes are on the crystal's structure and ground state.", "r²SCAN puts the magnetic metals Cr, Fe and Co too low in energy beside many of their compounds, so one that has been made can seem unstable, most of all where that element is among its competing phases.", "r²SCAN can give a metal moments that are too large, or that the real one lacks, and can choose the wrong order."], "caution": "The crystal's structure or ground state is in some doubt; see the notes after the results.", "values": {"is_altermagnet": false, "largest_spin_moment_within_a_sphere_μB": 1.05}, "structure": {"cell": {"a": 7.062, "b": 9.103, "c": 3.167}, "sites": [["Mg", "4i", 0, 0.1981, 0], ["Fe", "4g", 0.3297, 0, 0], ["B", "4h", 0.1252, 0, 0.5], ["B", "4j", 0, 0.4066, 0.5], ["B", "8q", 0.2248, 0.342, 0.5]], "relaxed_in": "r²SCAN", "starting_structure": "a calculated one, made by putting other elements into a structure from the Materials Project or the Crystallography Open Database and relaxing it with the learned potential PET-OMat"}, "ground_state": {"method": "r²SCAN", "program": "dft", "energy_above_hull_meV_per_atom": 8, "magnetic_order": "antiferromagnetic"}, "notes_on_the_results": {"notes": ["In the calculated order, spins are parallel out to 2.41 Å, and opposed in all of the Fe–Fe pairs at 3.17 Å and in all at 3.98 Å. The real crystal's pattern can be another.", "It isn't an altermagnet, since a translation takes one spin's atoms to the other's, which makes the two spins' bands the same at every k-point. None of the orders that were searched is one.", "The remaining notes are on the crystal's structure and ground state.", "The crystal lies 8 meV per atom above another structure of this formula, one from OQMD in space group Pbam."]}}